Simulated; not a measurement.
{"formula": "CdZn3O4", "space_group": "Pmn2_1", "property": "point defect", "of": {"defect": "Ni on Zn's site", "site": ["Zn", "2a", 0, 0.8226, 0.4986]}, "method": {"name": "r²SCAN supercell at one k-point, searched from several starting structures in PBEsol, relaxed in VASP, given its energies by single points in our DFT code, corrected for its size, and set against HSE06's band edges", "program": "VASP 6.6.1 for the supercells' structures, with our DFT code for their energies, our DFT code for the band edges and the permittivity, and pydefect 0.10.1 for the correction", "known_error": "Twenty-nine levels of Ti to Cu, nearly all in tetrahedral semiconductors, were 0.2 eV from measured ones on average, but both in gaps of over 3.5 eV were 0.8 too high; formation energies were 0.5 eV off for Schottky and Frenkel pairs, nearly all in halides, and a like calculation of neutral oxygen vacancies was 0.8 eV off. All those tests but the oxygen vacancies' had VASP's energies for the supercells, and not our DFT code's. The cells weren't relaxed again in our DFT code, which would usually change the energies only slightly. A capture's relaxation and emission peak are more sensitive to that."}, "notes": ["An electron that might trap itself beside it wasn't sought. Only the nearest neighbours are listed, so longer bonds may be left out.", "The remaining notes are on the crystal's structure and ground state.", "The gap of an oxide of Zn, Cd, In or tetravalent Sn in r²SCAN is often half the real one."], "caution": "Some of these results are doubtful; see the notes after them.", "values": {"host_band_gap_eV": 1.99, "stable_charges": [1, 0], "further_charges_may_be_stable": true, "transition_levels": [{"charges": "+1/0", "above_valence_band_eV": 1.47, "below_conduction_band_eV": 0.52}], "formation_energy_with_fermi_level_at_valence_band_top_eV": {"+2": 0.13, "+1": -0.77, "0": 0.69}, "formation_energy_with_fermi_level_in_mid_gap_eV": 0.22, "growth_for_these_energies": {"favours_the_defect": "most", "chemical_potentials_from_elements_at_0_K_eV": {"Ni": 0.0, "Zn": -0.94}, "in_equilibrium_with": ["the phases into which the crystal would decompose, in its place", "solid ZnO from the Materials Project", "solid NiO from the Materials Project"]}, "unpaired_electrons": {"+1": 3, "0": 2}, "capture_of_a_carrier": {"charge_before": 0, "captures": "hole", "zero_phonon_line_eV": 1.46, "relaxation_energy_eV": 0.57, "mean_phonon_energy_meV": 56, "huang_rhys_factor": 10.2, "classical_barrier_to_nonradiative_capture_eV": 0.35, "emission_peak_if_radiative_eV": 0.9, "emission_width_at_300_K_eV": 0.47}}, "structure": {"cell": {"a": 6.657, "b": 5.757, "c": 5.338}, "sites": [["Cd", "2a", 0, 0.1637, 0], ["Zn", "2a", 0, 0.8226, 0.4986], ["Zn", "4b", 0.2486, 0.3361, 0.5005], ["O", "2a", 0, 0.1585, 0.583], ["O", "2a", 0, 0.8025, 0.129], ["O", "4b", 0.2325, 0.6545, 0.6319]], "relaxed_in": "r²SCAN", "starting_structure": "a calculated one from the Alexandria database"}, "ground_state": {"method": "r²SCAN", "program": "our DFT code", "energy_above_hull_meV_per_atom": 25, "magnetic_order": "none"}, "notes_on_the_results": {"notes": ["Charges from +4 to −2 were calculated, in a supercell of 64 atoms whose images lie 10.3 Å apart. There, at one mean-value k-point, away from Γ, VASP relaxed 36 defect structures with PBEsol, and then, with r²SCAN, the best at each charge that the defect held. A relaxation stops, often at its first step in the second functional, once it is predicted to gain under 4 meV more in the first or 8 meV in the second, and that gain is counted. One that runs out of steps may have up to 50 meV left. The size correction (after Kumagai and Oba) uses a static permittivity of 9.7 to 10.6 by axis. Of two sites it is on the one that is lowest at a charge of 0, by 0.07 eV in PBEsol. Its other charges were started only there, and on another site its levels may differ.", "Aligned by the mean electrostatic potential, HSE06's valence-band top lies 0.86 eV below r²SCAN's, and its conduction-band bottom 0.34 eV above r²SCAN's, whose gap is 0.78 eV with the supercell's settings. Unless it is said below, a deep level stays put while those edges move, so its depth changes by that edge's shift.", "The formation energies and levels are from single points in our DFT code with r²SCAN, at the same k-point, on the structures that VASP relaxed: the perfect cell's and the defect's at charges of +4, +2, +1, 0 and −2. The elements' energies are our DFT code's too, as the chemical potentials are. The structures, the spins, the orbitals that decide which states count and the relaxation that follows a capture are VASP's. So are r²SCAN's own gap and band edges above. Any other structure's energy is VASP's, plus the two codes' difference at the nearest of those charges.", "At a charge of 0, with two unpaired electrons and 85% of the atoms' spin on one Ni, it has 4 O at 1.95 to 1.97 Å, where Zn had 4 O at 1.96 to 1.99 Å. At a charge of +1, with three unpaired electrons and 67% of the atoms' spin on one Ni, it has 4 O at 1.88 Å, where Zn had 4 O at 1.96 to 1.99 Å.", "These energies put the crystal 25 meV per atom above its competing phases of other formulas, which is within the functional's error, so it is taken as level with them, which narrows the chemical potentials' range or fixes them.", "At a charge of 0 the defect can capture a hole from the valence-band top, which frees 1.46 eV. The atoms then move, by 1.9 amu^½ Å in mass-weighted distance, and give 0.57 eV to phonons, so the emission peaks at 0.90 eV. Of that relaxation, 0.20 eV is the correction for the cell's size, mostly for the ions' polarisation beyond it. The motion and its forces are only those within the cell. By the forces that set off that motion, the phonons' mean energy is 56 meV, and so the Huang–Rhys factor is 10. That makes the band 0.42 eV wide at half its height in the cold, and 0.47 eV at 300 K. The two states' parabolas cross 0.35 eV up, which is the classical barrier to capture without light. Any error in HSE06's gap passes into these energies. Stiff modes rule the phonons' mean energy, so the Huang–Rhys factor is a lower bound. This isn't the light of a transition within Ni's own d or f shells, which wasn't calculated. In our tests in GaN, this method's emission peaks were 0.15 to 0.9 eV too low.", "Where Ni has a partly filled d or f shell, its levels are less sure, since r²SCAN misplaces such a shell. At a charge of +2 a state with two unpaired electrons lay lowest in PBEsol, but had some of its charge in a band. So the one that was kept, with no unpaired electrons, may be an excited state, and that charge more stable than it seems. At a charge of +4 a state with four unpaired electrons lay lowest in PBEsol, but had some of its charge in a band. So the one that was kept, with no unpaired electrons, may be an excited state, and that charge more stable than it seems.", "These numbers aren't settled, and are only for information. With the Fermi level at the valence-band top, the formation energy came out at 0.20 eV at a charge of +4.", "With the Fermi level at the valence-band top, the formation energy is 7.76 eV at a charge of −2. By these runs that charge is never stable, and in a larger cell the defect may not keep it.", "O₂ is taken as no richer than at 1000 K and 1 bar, and all else is at 0 K. With the Fermi level less than 0.77 eV above the valence-band top its energy is below zero, so it would form until it had pushed the Fermi level back.", "The remaining notes are on the crystal's structure and ground state.", "Learned potentials relaxed some other structures of this formula and put them higher, and DFT didn't calculate them, so one may still be lower."]}, "run_times": {"this_property": ["Our DFT code, r²SCAN single point (16 atoms, 48 k-points): 13 s on 4 vCPUs (Intel Xeon).", "Our DFT code, HSE06 single point (16 atoms, 90 k-points): 2.0 min on 16 vCPUs (Intel Xeon).", "Our DFT code, r²SCAN single point with band energies (16 atoms, 108 k-points, bands at 4 k-points): 26 s on 4 vCPUs (Intel Xeon).", "Our DFT code, r²SCAN DFPT Γ-point phonons, permittivity and Born charges with their ground state (16 atoms, 200 k-points, 990-point k-mesh for the density and further k-points of its own for the field's response): 4.9 min on 16 vCPUs (AMD EPYC).", "pydefect, finite-size charge corrections, 41 runs: 2 to 3 s each on 4 vCPUs (AMD EPYC), summing to 1.7 min.", "Our DFT code, r²SCAN single point, 6 runs (64 atoms, 1 k-point): from 24 s to 90 s (spin-polarised, charged cell) on 4 vCPUs (Intel Xeon), summing to 5.1 min.", "Its runs, timed or not, include those on the perfect crystal, and any on an element, but not those behind its hull of competing phases."]}}